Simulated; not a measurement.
{"formula": "BeSnP2", "space_group": "I-42d", "property": "point defect", "of": {"defect": "Sn on P's site"}, "method": {"name": "HSE06 supercell at one k-point, with the atoms held where r²SCAN left them after a search in PBEsol, and corrected for its size", "program": "VASP 6.6.1, with our DFT code for the band gap and the permittivities, and pydefect 0.10.1 for the correction", "known_error": "This sort of defect wasn't checked systematically, but donors' levels deeper than 0.1 eV were 0.3 eV from measured ones on average, and anion vacancies' 0.5 eV."}, "notes": ["Charges from +3 to −1 were calculated, in a supercell of 48 atoms whose images lie 10.1 Å apart. There, at one mean-value k-point, away from Γ, VASP relaxed 15 defect structures with PBEsol, and then, with r²SCAN, the best at each charge that the defect held. A relaxation stops, often at its first step in the second functional, once it is predicted to gain under 4 meV more in the first or 8 meV in the second, and that gain is counted. One that runs out of steps may have up to 50 meV left. The size correction (after Kumagai and Oba) uses a static permittivity of 11.7 to 11.8 by axis.", "Only the nearest neighbours are listed, so longer bonds may be left out.", "The remaining notes are on the crystal's structure and ground state.", "The gap in r²SCAN is typically 20 to 30% too narrow, by our tests."], "caution": "Some of these results are doubtful; see the notes after them.", "structure": {"cell": {"a": 5.408, "c": 10.874}, "sites": [["Be", "4a", 0, 0, 0], ["Sn", "4b", 0, 0, 0.5], ["P", "8d", 0.1986, 0.25, 0.125]], "relaxed_in": "r²SCAN", "starting_structure": "a calculated one from the Materials Project"}, "values": {"host_band_gap_eV": 1.64, "stable_charges": [1, 0, -1], "transition_levels": [{"charges": "+1/0", "above_valence_band_eV": 0.37, "below_conduction_band_eV": 1.27}, {"charges": "0/-1", "above_valence_band_eV": 0.88, "below_conduction_band_eV": 0.76}]}, "ground_state": {"method": "r²SCAN", "program": "our DFT code", "energy_above_hull_meV_per_atom": 5, "magnetic_order": "none"}, "notes_on_the_results": {"notes": ["VASP then ran HSE06 on four of the defect's structures and on the perfect cell, with the atoms held. Those are the states that were stable in r²SCAN or might become so, and the hybrid hasn't tested any other charge. The valence-band top is the perfect cell's highest level, moved by r²SCAN's step from its k-point to the true top, and the gap of 1.6 eV is HSE06's by our DFT code. These values leave out spin–orbit coupling, which narrows the ground state's gap by 0.03 eV.", "As the Fermi level rises through the gap, the defect's charge goes from +1 to 0, then −1. (+1/0) lies 0.37 eV above the valence-band top and 1.27 eV below the conduction-band bottom. (0/−1) lies 0.88 eV above the valence-band top and 0.76 eV below the conduction-band bottom.", "Counting from the valence-band top, the study from r²SCAN's energies, in the same gap, has (+1/0) at 0.35 eV; (0/−1) at 0.91 eV.", "At a charge of −1, it has 2 Be at 2.37 Å and 2 Sn at 2.70 Å, where P had 2 Be at 2.20 Å and 2 Sn at 2.52 Å. At a charge of 0, with one unpaired electron and 41% of the atoms' spin on one Sn, it has 2 Be at 2.42 to 2.50 Å and 2 Sn at 2.74 Å, where P had 2 Be at 2.20 Å and 2 Sn at 2.52 Å. At a charge of +1, it has 2 Be at 2.43 to 2.73 Å and 2 Sn at 2.74 to 2.78 Å, where P had 2 Be at 2.20 Å and 2 Sn at 2.52 Å.", "Not every starting structure settled in the search for a distortion that traps a hole at a charge of −1, so a lower state at a charge of 0 may have been missed."]}, "run_times": {"this_property": ["Our DFT code, r²SCAN single point (8 atoms, 75 k-points): 6 s on 4 vCPUs (Intel Xeon Platinum 8488C).", "Our DFT code, HSE06 single point with band energies (8 atoms, 5×5×5 k-mesh, bands at 3 k-points): 62 s on 16 vCPUs (AMD EPYC).", "Our DFT code, r²SCAN single point with band energies (8 atoms, 147 k-points, bands at 4 k-points): 7 s on 4 vCPUs (AMD EPYC).", "Our DFT code, r²SCAN DFPT Γ-point phonons, permittivity and Born charges with their ground state (8 atoms, 147 k-points, 8×8×8 k-mesh for the density and further k-points of its own for the field's response): 29 s on 16 vCPUs (AMD EPYC).", "pydefect, finite-size charge corrections, 19 runs: 2 to 3 s each on 4 vCPUs, summing to 44 s.", "Its runs, timed or not, include those on the perfect crystal, and the semilocal search for the defect's structures."]}}